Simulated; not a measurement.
{"formula": "CoGa2O4", "space_group": "Imma", "property": "relaxed structure and ground state", "method": {"name": "rev-vdW-DF2", "program": "VASP 6.6.1", "in_general": "The crystal is relaxed with density functional theory in VASP, a plane-wave PAW code, using rev-vdW-DF2, a nonlocal van der Waals functional, with spin. DFT starts from a learned potential's guess (PET-MAD or PET-OMat) where that lies near the starting structure, and from the starting structure too where the guess goes far. A few collinear magnetic orders are tried wherever a moment survives, and the relaxation keeps the starting symmetry unless such an order lowers it. All this is at 0 K, for perfectly ordered crystals, without zero-point energy, spin–orbit coupling or a Hubbard U. VASP gives the energies, forces and stresses, and our own optimiser moves the atoms and the cell, with the stress corrected for the finite cutoff.", "caveats": ["This functional's exchange is a GGA's, which makes a magnetic insulator's gap far too narrow, or closes it. In our test rev-vdW-DF2 gave NiCl₂ 1.0 eV, where HSE06 gave 4.2.", "The ground state's runs didn't search the filling of the open d or f shell, so a state of lower energy, perhaps with a gap, may have been missed.", "The real crystal is a cubic spinel with somewhat over half its Co on octahedral sites, mixed with Ga, and the rest on tetrahedral ones. This is an ordered model with all of it on octahedral sites, in Imma, whose a and b axes lie at 45° to the cube's."]}, "notes": ["This functional's exchange is a GGA's, which makes a magnetic insulator's gap far too narrow, or closes it. In our test rev-vdW-DF2 gave NiCl₂ 1.0 eV, where HSE06 gave 4.2."], "values": {"volume_Å3_per_atom": 10.39, "density_g_per_cm3": 5.99, "formation_energy_eV_per_atom": -1.616, "band_gap_eV": 0.0, "magnetic_order": "antiferromagnetic", "net_spin_moment_μB_per_formula_unit": 0.0, "largest_atomic_spin_moment_μB": 2.44}, "structure": {"cell": {"a": 5.742, "b": 5.986, "c": 8.465}, "sites": [["Co", "4c", 0.25, 0.25, 0.25], ["Ga", "4a", 0, 0, 0], ["Ga", "4e", 0, 0.25, 0.6348], ["O", "8h", 0, 0.0058, 0.2353], ["O", "8i", 0.2362, 0.25, 1.0009]], "relaxed_in": "rev-vdW-DF2", "starting_structure": "a calculated one from the Alexandria database", "before_relaxation": {"space_group": "Imma", "cell": {"a": 5.86, "b": 6.003, "c": 8.452}, "sites": [["Co", "4c", 0.25, 0.25, 0.25], ["Ga", "4a", 0, 0, 0], ["Ga", "4e", 0, 0.25, 0.6348], ["O", "8h", 0, 0.0065, 0.2361], ["O", "8i", 0.2352, 0.25, 0.9984]]}}, "notes_on_the_results": {"notes": ["Relaxed CoGa₂O₄: space group Imma, 14 atoms in the primitive cell, 10.39 Å³ per atom, 5.99 g/cm³", "Neighbours: Co has 6 O (4 at 2.05 and 2 at 2.11 Å) [CoO₆ octahedron, angles 85 to 95°]. Ga1 has 6 O (2 at 1.99 and 4 at 2.02 Å) [GaO₆ octahedron, angles 84 to 96°]. Ga2 has 4 O (2 at 1.88 and 2 at 1.90 Å) [GaO₄ tetrahedron]. O1 has 2 Ga at 1.88 and 1.99 Å and 2 Co at 2.05 Å. O2 has 3 Ga (1 at 1.90 and 2 at 2.02 Å) and 1 Co at 2.11 Å. The shortest Co–Co distance is 2.87 Å, Co–Ga 2.96 Å and Ga–Ga 2.99 Å.", "Formation energy: −1.616 eV per atom, from ferromagnetic hcp Co (space group P6_3/mmc), α-Ga (space group Cmce) and O₂ molecules.", "Magnetism: antiferromagnetic, with no net moment. Spins are parallel out to 2.87 Å, and opposed in half of the Co–Co pairs at 5.18 Å and in none at 5.74 Å. The spins form alternating (011) layers, 4.9 Å apart. The moments within atomic spheres, whose radii are about 0.4 of each atom's shortest bond and so grow with it, are Co ±2.44, O1 ±0.12, O2 ±0.04 μB.", "This is the lowest state found from nine collinear starts. On the structure relaxed from parallel spins, rougher runs with fewer k-points give the states these energies in meV per Co, by the share of Co–Co pairs that are opposed: this order (none at 2.87 Å, half at 5.18 Å and all at 5.99 Å), −13.2; none at 2.87 Å, all at 5.18 Å and none at 5.99 Å, −12.9; parallel, 0; half at 2.87 Å, half at 5.18 Å and all at 5.99 Å, +30; all at 2.87 Å, none at 5.18 Å and none at 5.99 Å, +38. With each relaxed and with the full k-points, this state lies 17.6 meV per Co below parallel spins. The list leaves out further states, from +36 up.", "This order strains the crystal by up to 0.2% and shifts atoms by up to 0.01 Å, which is averaged out in the structure above.", "Band gap (rev-vdW-DF2): none, or under 0.05 eV, as the valence and conduction bands touch or nearly do. The density of states at the Fermi level, averaged over about 0.1 eV, is 0.33 per eV per atom."]}, "run_times": {"this_calculation": ["The learned potential PET-OMat, first guess at the structure, which DFT may not use (14 atoms): 7 s on 4 vCPUs (AMD EPYC).", "VASP, rev-vdW-DF2 single point, 6 runs (14 atoms): from 91 s (45 k-points, spin-polarised, light settings) to 6.4 min (7×7×7 k-mesh, spin-polarised) on 16 vCPUs, summing to 17 min.", "VASP, rev-vdW-DF2 single point, 9 runs (28 atoms, spin-polarised): from 3.5 min (64 k-points, light settings) to 15 min (192 k-points) on 32 vCPUs, summing to 67 min.", "The learned potential PET-OMat, finite-difference Hessian to precondition DFT's relaxation, 4 runs: from 11 s (14 atoms) to 15 s (28 atoms) on 4 vCPUs (AMD EPYC), summing to 50 s.", "VASP, rev-vdW-DF2 relaxation, 2 runs (14 atoms): 7.1 min (144 k-points, 5 steps) and 13 min (5×5×5 k-mesh, spin-polarised, 4 steps) on 16 vCPUs (AMD EPYC).", "VASP, rev-vdW-DF2 relaxation, 2 runs (28 atoms, 72 k-points, spin-polarised): 36 min (4 steps) and 36 min (7 steps) on 32 vCPUs (Intel Xeon).", "VASP, rev-vdW-DF2 single point with band energies (28 atoms, 192 k-points, bands at 149 k-points, spin-polarised): 41 min on 32 vCPUs (Intel Xeon).", "Together these used 106 vCPU-hours."]}}